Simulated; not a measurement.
{"formula": "ZrNi2Si2", "space_group": "I4/mmm", "property": "phonon spectrum", "method": {"name": "harmonic phonons by finite displacements in r²SCAN", "program": "The DFT code for the forces and phonopy 4.13 for the interpolation, with our own scripts for the force constants and sums", "known_error": "In our tests on crystals that r²SCAN makes metals without moments, the entropy at 298 K was typically 2% from the measured one and at worst 13% too low (13 crystals), the highest optical frequency at Γ, without any longitudinal shift, typically 4% and at worst 14% (14), and the zone's boundary wasn't tested."}, "notes": ["The force constants are from frozen waves at 10 distinct wavevectors, on a superlattice that is at least 10 Å across.", "The electrons are smeared by 0.15 eV, which weakens any anomaly that comes from the Fermi surface.", "The sums over the modes are given whether or not the crystal survives to each temperature, and leave out anharmonicity, thermal expansion and the electrons' part.", "The k-points can move a metal's low modes far: in our tests a denser mesh raised one by half in one metal, and made a large imaginary one real in another.", "An instability that the Fermi surface causes between the calculated wavevectors could be missed, as could a weak one to a uniform strain.", "The Debye temperature is that of a Debye spectrum with the same mean frequency, and can lie far from the usual one, which rests on the sound waves.", "The dispersion's lines are in the reciprocal axes of the conventional cell, and run from Γ up to the wave that doubles the primitive cell. A point with * is interpolated, which is least sure for the lowest branches, and can make a real mode imaginary.", "Wavevectors q are in the reciprocal axes of the conventional cell."], "structure": {"cell": {"a": 3.752, "c": 9.636}, "sites": [["Zr", "2a", 0, 0, 0], ["Ni", "4d", 0, 0.5, 0.25], ["Si", "4e", 0, 0, 0.3792]], "relaxed_in": "r²SCAN", "starting_structure": "a measured one from the Crystallography Open Database"}, "values": {"has_imaginary_modes": false, "highest_frequency_cm-1": 491, "optical_frequencies_at_gamma_cm-1": [169, 169, 176, 180, 192, 192, 349, 385, 385, 389, 389, 491], "frequencies_at_zone_boundary_cm-1": {"q = (0, 0, 1)": [114, 114, 119, 119, 143, 197, 206, 211, 211, 326, 377, 377, 392, 392, 479], "q = (1/2, 0, 1/2)": [124, 137, 144, 147, 151, 157, 186, 198, 213, 346, 380, 380, 381, 382, 478], "q = (1/2, 1/2, 0)": [127, 142, 152, 158, 161, 171, 216, 218, 245, 361, 378, 379, 380, 386, 476]}, "dispersion_cm-1": {"(ζ, 0, 0)": {"ζ = 0": [0, 0, 0, 169, 169, 176, 180, 192, 192, 349, 385, 385, 389, 389, 491], "ζ = 1/4*": [82, 82, 125, 151, 162, 163, 176, 191, 200, 346, 380, 382, 386, 389, 485], "ζ = 1/2": [134, 139, 145, 145, 145, 158, 175, 203, 212, 346, 380, 381, 381, 383, 477], "ζ = 3/4*": [108, 124, 133, 134, 159, 190, 194, 205, 214, 333, 377, 379, 388, 390, 479], "ζ = 1": [114, 114, 119, 119, 143, 197, 206, 211, 211, 326, 377, 377, 392, 392, 479]}, "(ζ, ζ, 0)": {"ζ = 0": [0, 0, 0, 169, 169, 176, 180, 192, 192, 349, 385, 385, 389, 389, 491], "ζ = 1/8*": [58, 60, 95, 156, 164, 168, 187, 189, 195, 347, 379, 386, 387, 390, 488], "ζ = 1/4": [100, 110, 149, 153, 156, 175, 186, 193, 200, 346, 372, 383, 386, 389, 481], "ζ = 3/8*": [121, 143, 145, 154, 156, 182, 204, 211, 226, 354, 376, 380, 384, 386, 477], "ζ = 1/2": [127, 142, 152, 158, 161, 171, 216, 218, 245, 361, 378, 379, 380, 386, 476]}, "(0, 0, ζ)": {"ζ = 0": [0, 0, 0, 169, 169, 176, 180, 192, 192, 349, 385, 385, 389, 389, 491], "ζ = 1/4*": [34, 34, 57, 164, 164, 176, 184, 194, 194, 346, 384, 384, 390, 390, 491], "ζ = 1/2": [67, 67, 104, 151, 151, 179, 194, 201, 201, 338, 380, 380, 391, 391, 490], "ζ = 3/4*": [95, 95, 133, 135, 135, 190, 203, 208, 208, 330, 378, 378, 392, 392, 483], "ζ = 1": [114, 114, 119, 119, 143, 197, 206, 211, 211, 326, 377, 377, 392, 392, 479]}}, "density_of_states": {"bin_width_cm-1": 25, "percent_of_modes": [0, 0, 1, 2, 5, 14, 17, 10, 10, 2, 0, 0, 0, 5, 2, 26, 0, 0, 0, 7]}, "mean_frequency_cm-1": 254, "mean_frequency_by_element_cm-1": {"Zr": 150, "Ni": 206, "Si": 355}, "debye_temperature_of_the_mean_frequency_K": 488, "widest_gap_cm-1": 83, "branch_groups": [{"branches": 9, "range_cm-1": [0, 245], "kinetic_energy_percent": {"Ni": 56, "Zr": 33, "Si": 11}}, {"branches": 1, "range_cm-1": [326, 362], "kinetic_energy_percent": {"Si": 75, "Ni": 25}}, {"branches": 4, "range_cm-1": [372, 392], "kinetic_energy_percent": {"Si": 83, "Ni": 17}}, {"branches": 1, "range_cm-1": [475, 491], "kinetic_energy_percent": {"Si": 95}}], "zero_point_energy_meV_per_atom": 47.3, "vibrational_free_energy_meV_per_atom": {"50 K": 47, "100 K": 45, "200 K": 34, "298 K": 13, "600 K": -92, "1000 K": -288}, "vibrational_entropy_J_per_K_mol_atoms": {"50 K": 1.2, "100 K": 6.1, "200 K": 16.4, "298 K": 24.5, "600 K": 40.6, "1000 K": 53.1}, "isochoric_heat_capacity_J_per_K_mol_atoms": {"50 K": 3.6, "100 K": 10.9, "200 K": 18.7, "298 K": 21.6, "600 K": 24.0, "1000 K": 24.6}, "isochoric_specific_heat_at_298_K_J_per_g_K": 0.409, "mean_on_site_force_constant_N_per_m": {"Zr": 129, "Ni": 172, "Si": 225}, "rms_displacement_along_one_axis_at_298_K_Å": {"Zr": 0.067, "Ni": 0.07, "Si": 0.067}, "rms_displacement_along_one_axis_at_0_K_Å": {"Zr": 0.036, "Ni": 0.04, "Si": 0.045}, "rms_displacement_by_axis_at_298_K_Å": {"Zr": {"c": 0.071, "perpendicular to c": 0.065}, "Ni": {"c": 0.074, "perpendicular to c": 0.067}, "Si": {"c": 0.066, "perpendicular to c": 0.067}}}, "ground_state": {"method": "r²SCAN", "program": "dft", "energy_above_hull_meV_per_atom": 0, "magnetic_order": "none"}, "notes_on_the_results": {"notes": ["The zone's boundary is listed only where a wave doubles the cell. The softest mode there has 76% of its kinetic energy on Zr, 13% on Si and 11% on Ni, and moves the atoms mostly perpendicular to c. Zr moves furthest."]}, "run_times": {"this_property": ["r²SCAN single point (5 atoms, 2,048 k-points): 13 s on 4 vCPUs (AMD EPYC).", "r²SCAN single point, 35 runs: from 17 s (5 atoms, 2,048 k-points) to 93 s (20 atoms, 512 k-points) on 16 vCPUs (AMD EPYC), summing to 31 min.", "phonopy, phonon spectrum and thermal properties from given force constants (5 atoms): 1 s on 4 vCPUs (AMD EPYC).", "phonopy, phonon density of states from given force constants (5 atoms): 2 s on 4 vCPUs (AMD EPYC).", "phonopy, phonon dispersion from given force constants (5 atoms): 2 s on 4 vCPUs (AMD EPYC).", "Together these used 8.4 vCPU-hours."]}}